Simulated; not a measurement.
{"formula": "MgInMoO4", "space_group": "Imma", "property": "refractive index and optical absorption", "method": {"name": "r²SCAN+U by independent particles, moved to HSE06's gap, without excitons, local fields, phonons or spin–orbit coupling", "program": "dft", "known_error": "We have no test on magnets, and in our tests on 54 other crystals with direct gaps over 1.2 eV, it missed the refractive index measured below the gap by 3% on average."}, "notes": ["In a magnet one shift for all transitions is crude, and those within an ion's own shell, which colour many such crystals, are missing.", "Spin–orbit coupling, which is left out, may change the gap and this spectrum.", "The onsets share the error of HSE06's gap. In our one test on a magnet of a 4d or 5d metal HSE06's gap was about 2 eV wider than the measured one, and in 44 magnetic insulators of 3d metals it missed by 0.7 eV on average.", "The remaining notes are on the crystal's structure and ground state.", "The gap in r²SCAN+U may be too narrow, but a U on Mo or W can also open a gap in a crystal that is really a metal.", "r²SCAN+U can choose the wrong magnetic order, or give one to a crystal that really has none."], "caution": "Some of these results are doubtful; see the notes after them.", "values": {"refractive_index_at_long_wavelengths": 2.03, "electronic_permittivity": 4.11, "refractive_index_at_589_nm": 2.09, "refractive_index_at_589_nm_by_polarisation": {"along a": 2.07, "along b": 2.13, "along c": 2.06}, "birefringence_at_long_wavelengths": 0.052, "birefringence_at_589_nm": 0.063, "abbe_number": null, "onset_of_direct_absorption_at_1_per_μm_eV": 3.4, "onset_above_band_gap_eV": 1.37, "onset_of_direct_absorption_at_10_per_μm_eV": 4.34, "direct_absorption_at_589_nm_per_μm": 0, "efficiency_of_an_ideal_solar_cell_0.5_μm_thick_by_direct_absorption_percent": 3.0}, "structure": {"cell": {"a": 6.344, "b": 6.128, "c": 8.976}, "sites": [["Mg", "4e", 0, 0.25, 0.6245], ["In", "4c", 0.25, 0.25, 0.25], ["Mo", "4a", 0, 0, 0], ["O", "8h", 0, 0.0089, 0.2393], ["O", "8i", 0.2397, 0.25, 0.0063]], "relaxed_in": "r²SCAN+U (U = 2.7 eV on Mo)", "starting_structure": "a calculated one from the Alexandria database"}, "ground_state": {"method": "r²SCAN+U", "program": "dft", "energy_above_hull_meV_per_atom": 28, "magnetic_order": "antiferromagnetic"}, "notes_on_the_results": {"notes": ["Every transition is moved up by 0.01 eV, which makes the least direct gap 2.22 eV, as in HSE06. The band gap in HSE06 is 2.03 eV, and without phonons nothing is absorbed between the two.", "The transition across r²SCAN+U's least direct gap is forbidden or nearly so: its Kane energy 2|p|²/m is under 0.01 eV. The first transition at that point whose mean Kane energy is 1 eV or more lies 1.77 eV higher.", "Direct absorption that is under 1 per μm, but can still matter in a thick piece, begins at the least direct gap of 2.22 eV.", "Some polarisation reaches 1 per μm at 3.24 eV, and at 3.70 eV all of them do, a spread of 0.47 eV. By axis, it is first reached at 3.24 eV along a, 3.70 eV along b and 3.28 eV along c.", "Up to 9 eV, the mean ε₂, smoothed by 0.1 eV, has peaks of 2.0 at 4.8 eV and 5.7 at 7.7 eV.", "The mean index rises by 0.0513 from 656 to 486 nm, for an Abbe number of 21.2, which doesn't count, since the crystal absorbs at or near those wavelengths.", "Sunlight (AM1.5G) offers 14.0 mA/cm² above the band gap of 2.03 eV, of which a film 500 nm thick on a mirror, with no reflection at its front, absorbs 2.0 by direct transitions. With only the radiative loss of a perfect absorber with that gap, a film's efficiency would be 3.0%.", "HSE06 can hold up moments and open a false gap in a compound of a 4d or 5d metal that is really a metal, as many ruthenates and molybdates are.", "The remaining notes are on the crystal's structure and ground state.", "A U works against bonds between atoms of Mo or W, and favours moments in their place. In this crystal, atoms of Mo or W have moments, and their polyhedra share edges or faces. Not all such neighbours really bond. But if these do, their moments, their couplings and the gap may be false, and a form with shorter bonds may be more stable. An oxide may also seem much more stable than it is: of 36 with such moments, the U lowered the energy above the hull in 28, and by over 100 meV per atom in 11."]}, "run_times": {"this_property": ["HSE06 single point with band energies (28 atoms, 24 k-points, bands at 3 k-points, spin-polarised): 58 s on 16 vCPUs (AMD EPYC).", "PBEsol+U single point (28 atoms, 15 k-points, spin-polarised): 12 s on 4 vCPUs (AMD EPYC).", "HSE06 single point (28 atoms, 24 k-points, spin-polarised): 37 s on 16 vCPUs (AMD EPYC).", "r²SCAN+U single point with independent-particle optics (28 atoms, 108 k-points, 220 bands, k·p interpolation between the k-points, spin-polarised): 1.9 min on 16 vCPUs (AMD EPYC).", "r²SCAN+U single point with independent-particle optics (28 atoms, 108 k-points, 1 k-point for the optics, 59 empty bands, spin-polarised): 55 s on 16 vCPUs (AMD EPYC).", "Together these used 72 vCPU-minutes."]}}